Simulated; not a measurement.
{"formula": "Ti4IrZn3", "space_group": "P4/mmm", "property": "orbital make-up of the electronic states", "method": {"name": "r²SCAN, with Löwdin's projections of the states", "program": "our DFT code", "known_error": "In our tests on 61 crystals, our DFT code and VASP agreed within 0.05 eV on a centre and 1 point on a share nine times in ten, but another choice of orbitals often changes a share by 10 to 60% of itself, and typically moves a centre by 0.1 eV, or by 0.3 for an early metal's d and 0.7 for a metal's p."}, "notes": ["Our DFT code projects the states on free atoms' orbitals, made orthogonal by Löwdin's method, and our own script averages over energy, so counts and shares are approximate.", "A shell's centre is the mean energy of the middle 80% of its filled states, over all its element's atoms, and its marks are the means around their 10% and 90% points. Its count includes its share of the bonds, so a formally empty shell has one too.", "In our tests against measurement (in arXiv:1505.05245 and arXiv:2007.11150), r²SCAN put the d states of Zn and Cd 1.6 to 3.2 eV too high.", "Energies are from the Fermi level, and states are counted down to −12 eV, or −17 for Ti 3d and Zn 3d. A shell may have gaps between its marks, so its centre is a mean and needn't be a level. Weight in a distant band can pull a mark far out, and the centre too.", "Densities of states are of both spins, and are converged to about 5%, except beside narrow peaks and in dips. Those at the Fermi level are averaged over about 0.1 eV, so beside a steep edge they take in its tail.", "The rest of the states lies in shells that aren't named, such as most elements' outer s, or in no orbital, as between the atoms. Most metals' empty p shells aren't projected on, so their neighbours' counts and shares take in part of that weight.", "These states are calculated without spin–orbit coupling, which would split Ir 5d."], "caution": "The crystal's structure or ground state is in some doubt; see the notes after the results.", "structure": {"cell": {"a": 4.381, "c": 6.313}, "sites": [["Ti", "4i", 0, 0.5, 0.2474], ["Ir", "1a", 0, 0, 0], ["Zn", "1b", 0, 0, 0.5], ["Zn", "1c", 0.5, 0.5, 0], ["Zn", "1d", 0.5, 0.5, 0.5]], "relaxed_in": "r²SCAN", "starting_structure": "a calculated one from the Alexandria database"}, "values": {"filled_shells": {"Ti 3d": {"electrons_per_atom": 3.1, "centre_eV": -1.97, "lower_mark_eV": -5.0, "upper_mark_eV": -0.4}, "Ir 5d": {"electrons_per_atom": 8.0, "centre_eV": -3.76, "lower_mark_eV": -4.8, "upper_mark_eV": -2.4}, "Zn 3d": {"electrons_per_atom": 9.9, "centre_eV": -7.63, "lower_mark_eV": -7.8, "upper_mark_eV": -7.4}}, "states_at_the_fermi_level_per_eV_per_atom": 0.58, "mean_states_per_eV_per_atom_in_ranges_from_the_fermi_level": {"−1.5 to 0 eV": 0.66, "−0.3 to 0 eV": 0.41, "0 to 0.3 eV": 0.8, "0 to 1.5 eV": 1.31}, "shares_at_the_fermi_level_percent": {"Ti 3d": 78, "Ir 5d": 9, "Zn 3d": 1, "the rest": 12}, "states_at_the_fermi_level_per_eV_per_atom_of_its_element": {"Ti 3d": 0.9, "Ir 5d": 0.42, "Zn 3d": 0.012}}, "ground_state": {"method": "r²SCAN", "program": "our DFT code", "energy_above_hull_meV_per_atom": 60, "magnetic_order": "antiferromagnetic", "kind_of_order_is_decided_in_this_method": false}, "notes_on_the_results": {"notes": ["Within 1.5 eV of the Fermi level the density of states, per eV and atom and averaged over about 0.1 eV, is highest (1.78) at +1.05 eV. Within 1.5 eV of the Fermi level it is lowest (0.35) at −0.20 eV.", "The remaining notes are on the crystal's structure and ground state.", "The magnetic order is undecided, since the lowest states are too close to rank with confidence. Only some starts reach its moments, and DFT often gives such a metal moments that the real one lacks, so this one's may not be real."]}, "run_times": {"this_property": ["Our DFT code, r²SCAN single point with density of states (16 atoms, 192 k-points, 1,350-point k-mesh for the density of states, spin-polarised): 43 s on 16 vCPUs (AMD EPYC)."]}}